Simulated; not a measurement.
{"formula": "Ta6Mo5Cr", "space_group": "Immm", "property": "orbital make-up of the electronic states", "method": {"name": "r²SCAN, with Löwdin's projections of the states", "program": "our DFT code", "known_error": "In our tests on 61 crystals, our DFT code and VASP agreed within 0.05 eV on a centre and 1 point on a share nine times in ten, but another choice of orbitals often changes a share by 10 to 60% of itself, and typically moves a centre by 0.1 eV, or by 0.3 for an early metal's d and 0.7 for a metal's p."}, "notes": ["Our DFT code projects the states on free atoms' orbitals, made orthogonal by Löwdin's method, and our own script averages over energy, so counts and shares are approximate.", "A shell's centre is the mean energy of the middle 80% of its filled states, over all its element's atoms, and its marks are the means around their 10% and 90% points. Its count includes its share of the bonds, so a formally empty shell has one too.", "Energies are from the Fermi level, and states are counted down to −17 eV. A shell may have gaps between its marks, so its centre is a mean and needn't be a level. Weight in a distant band can pull a mark far out, and the centre too.", "Densities of states are of both spins, and are converged to about 5%, except beside narrow peaks and in dips. Those at the Fermi level are averaged over about 0.1 eV, so beside a steep edge they take in its tail.", "The rest of the states lies in shells that aren't named, such as most elements' outer s, or in no orbital, as between the atoms. Most metals' empty p shells aren't projected on, so their neighbours' counts and shares take in part of that weight.", "These states are calculated without spin–orbit coupling, which would split Ta 5d.", "The remaining notes are on the crystal's structure and ground state.", "r²SCAN puts the magnetic metals Cr, Fe and Co too low in energy beside many of their compounds, so one that has been made can seem unstable, most of all where that element is among its competing phases.", "r²SCAN can give a metal moments that are too large, or that the real one lacks, and can choose the wrong order."], "structure": {"cell": {"a": 4.532, "b": 6.413, "c": 13.638}, "sites": [["Ta", "4g", 0, 0.2471, 0], ["Ta", "8l", 0, 0.2513, 0.3325], ["Mo", "2b", 0, 0.5, 0.5], ["Mo", "4i", 0, 0, 0.1674], ["Mo", "4j", 0.5, 0, 0.3374], ["Cr", "2c", 0.5, 0.5, 0]], "relaxed_in": "r²SCAN", "starting_structure": "a calculated one from the Alexandria database"}, "values": {"filled_shells": {"Ta 5d": {"electrons_per_atom": 3.9, "centre_eV": -2.16, "lower_mark_eV": -4.1, "upper_mark_eV": -0.6}, "Mo 4d": {"electrons_per_atom": 5.4, "centre_eV": -2.06, "lower_mark_eV": -4.0, "upper_mark_eV": -0.6}, "Cr 3d": {"electrons_per_atom": 5.0, "centre_eV": -2.02, "lower_mark_eV": -3.6, "upper_mark_eV": -0.6}}, "states_at_the_fermi_level_per_eV_per_atom": 0.55, "mean_states_per_eV_per_atom_in_ranges_from_the_fermi_level": {"−1.5 to 0 eV": 1.21, "−0.3 to 0 eV": 0.68, "0 to 0.3 eV": 0.54, "0 to 1.5 eV": 0.51}, "shares_at_the_fermi_level_percent": {"Mo 4d": 38, "Ta 5d": 32, "Cr 3d": 10, "the rest": 20}, "states_at_the_fermi_level_per_eV_per_atom_of_its_element": {"Ta 5d": 0.36, "Mo 4d": 0.51, "Cr 3d": 0.65}}, "ground_state": {"method": "r²SCAN", "program": "our DFT code", "energy_above_hull_meV_per_atom": 24, "magnetic_order": "antiferromagnetic"}, "notes_on_the_results": {"notes": ["Within 1.5 eV of the Fermi level the density of states, per eV and atom and averaged over about 0.1 eV, is highest (1.64) at −0.80 eV. It stays above half of that from −2.48 to −0.28 eV, which reaches beyond those 1.5 eV. Within 1.5 eV of the Fermi level it is lowest (0.43) at +1.05 eV."]}, "run_times": {"this_property": ["Our DFT code, r²SCAN single point with density of states (24 atoms, 8×8×8 k-mesh, 15×15×15 k-mesh for the density of states, spin-polarised): 12 min on 16 vCPUs (AMD EPYC)."]}}